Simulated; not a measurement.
{"formula": "MgGa2O4", "space_group": "Imma", "property": "point defect", "of": {"defect": "Al on Mg's site"}, "method": {"name": "HSE06 supercell at one k-point, with the atoms held where r²SCAN left them after a search in PBEsol, and corrected for its size", "program": "VASP 6.6.1, with our DFT code for the band gap and the permittivities, and pydefect 0.10.1 for the correction"}, "notes": ["Charges from +1 to −1 were calculated, in a supercell of 84 atoms whose images lie 10.1 Å apart. There, at one mean-value k-point, away from Γ, VASP relaxed ten defect structures with PBEsol, and then, with r²SCAN, the best at each charge that the defect held. A relaxation stops, often at its first step in the second functional, once it is predicted to gain under 4 meV more in the first or 8 meV in the second, and that gain is counted. One that runs out of steps may have up to 50 meV left. The size correction (after Kumagai and Oba) uses a static permittivity of 9.1 to 10.5 by axis.", "Only the nearest neighbours are listed, so longer bonds may be left out.", "The remaining notes are on the crystal's structure and ground state.", "The gap in r²SCAN is typically 20 to 30% too narrow, by our tests."], "caution": "Some of these results are doubtful; see the notes after them.", "values": {"host_band_gap_eV": 4.55, "stable_charges": [1, 0], "transition_levels": [{"charges": "+1/0", "above_valence_band_eV": 4.51, "below_conduction_band_eV": 0.04, "kind": "shallow donor"}]}, "structure": {"cell": {"a": 5.814, "b": 5.898, "c": 8.241}, "sites": [["Mg", "4c", 0.25, 0.25, 0.25], ["Ga", "4a", 0, 0, 0], ["Ga", "4e", 0, 0.25, 0.6347], ["O", "8h", 0, 0.009, 0.2375], ["O", "8i", 0.2359, 0.25, 0.0003]], "relaxed_in": "r²SCAN", "starting_structure": "a calculated one from the Materials Project"}, "ground_state": {"method": "r²SCAN", "program": "our DFT code", "energy_above_hull_meV_per_atom": 6, "magnetic_order": "none"}, "notes_on_the_results": {"notes": ["VASP then ran HSE06 on two of the defect's structures and on the perfect cell, with the atoms held. Those are the states that were stable in r²SCAN or might become so, and the hybrid hasn't tested any other charge. The valence-band top is the perfect cell's highest level, moved by r²SCAN's step from its k-point to the true top, and the gap of 4.5 eV is HSE06's by our DFT code.", "As the Fermi level rises through the gap, the defect's charge goes from +1 to 0. (+1/0) is shallow: no deeper state of its electron was found, and a hydrogen-like model with a calculated band mass of 0.29 free-electron masses binds it by roughly 0.04 eV. No negative state was found to be stable in the gap.", "Counting from the valence-band top, the study from r²SCAN's energies, in the same gap, has (+1/0) shallow, about 0.04 eV from the conduction-band bottom by a hydrogen-like model.", "At a charge of +1, it has 6 O at 1.92 to 1.95 Å, where Mg had 6 O at 2.04 Å.", "In HSE06 some of the charge is in a band at a charge of 0, so that state is left out.", "At a charge of −1 the extra electrons spread widely from each of the search's usual starting structures that settled in PBEsol, whose conduction band lies too low. So four distorted starting structures were relaxed again at a k-point where that band lies 0.75 eV higher. None gave a settled structure with those electrons localised in the gap. A DX centre isn't ruled out.", "These further numbers aren't settled. A state at a charge of 0 isn't counted, since some of the charge is in a band. If it is counted, then by HSE06's own states, at +1 and 0, (+1/0) lies 0.73 eV inside the conduction band. The energy of so spread an electron depends on the cell. At its one k-point, the perfect crystal's lowest empty level lies 1.13 eV above the conduction-band bottom, and the electron gains up to 0.15 eV by exchange with itself.", "A shallow level's depth isn't the hybrid's own, since the model takes its mass and permittivity from the study in r²SCAN. HSE06 often makes so wide a gap too narrow, by a few tenths of an eV or, in the widest, by over 2 eV, so levels may lie further from one edge or both than is given, and one just inside the true gap may be missed.", "The remaining notes are on the crystal's structure and ground state.", "The crystal lies 6 meV per atom above another structure of this formula, one from OQMD in space group P4_122."], "on_the_method": {"known_error": "Twenty donors' levels were 0.13 eV from measured ones on average, but the eight deeper than 0.1 eV were 0.3 off and the worst 1.2."}}, "run_times": {"this_property": ["Our DFT code, r²SCAN single point (14 atoms, 4×4×4 k-mesh): 5 s on 4 vCPUs (Intel Xeon 6975P-C).", "Our DFT code, HSE06 single point with band energies (14 atoms, 48 k-points, bands at 1 k-point): 23 s on 16 vCPUs (AMD EPYC).", "Our DFT code, r²SCAN single point with band energies (14 atoms, 5×5×5 k-mesh, bands at 4 k-points): 8 s on 4 vCPUs (AMD EPYC).", "Our DFT code, r²SCAN DFPT Γ-point phonons, permittivity and Born charges with their ground state (14 atoms, 4×4×4 k-mesh, further k-points of its own for the field's response): 25 s on 16 vCPUs (AMD EPYC).", "pydefect, finite-size charge corrections, 12 runs: 2 to 3 s each on 4 vCPUs (AMD EPYC), summing to 27 s.", "Its runs, timed or not, include those on the perfect crystal, and the semilocal search for the defect's structures."]}}